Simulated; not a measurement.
{"material": "amorphous Si₆₈Ca₃₂ oxynitride with 60% N", "nominal_atomic_percent": {"Ca": 13.96, "N": 33.83, "O": 22.55, "Si": 29.66}, "how_its_cells_were_made": "The learned potential PET-MAD-S 1.6 cooled 6 melts of about 100 atoms (starting temperature 3800 to 4200 K) at 83 to 93 K/ps, with its pressure corrected to DFT's, to 45% of their starting temperature, and then to 300 K in a few ps. VASP, in r²SCAN+rVV10 without spin, then relaxed each glass's atoms and volume at 0 K. Springs kept the hot anions from pairing. So fast a quench leaves more disorder than a real glass has, and the composition may really crystallise or unmix.", "cell": "Number 6 of 6. One cell's values scatter about the glass's.", "atoms_in_the_cell": {"Ca": 14, "N": 34, "O": 23, "Si": 30}, "structure": {"method": "A learned potential's quench, last relaxed in r²SCAN+rVV10 by our DFT code.", "cubic_cell_side_angstrom": 10.771, "positions_angstrom": {"Ca": [[8.47, 0.48, 0.98], [0.58, 3.96, 8.25], [4.66, 1.65, 0.45], [2.48, 7.15, 3.74], [10.63, 4.12, 4.7], [4.76, 1.45, 6.58], [2.18, 7.29, 9.02], [4.98, 8.04, 1.21], [5.28, 5.86, 7.08], [7.54, 8.13, 10.08], [10.68, 5.86, 1.34], [10.57, 9.62, 5.52], [1.16, 2.6, 0.72], [1.87, 0.67, 8.69]], "N": [[9.98, 7.48, 10.44], [9.78, 7.24, 5.78], [6.68, 5.68, 3.75], [7.12, 3.7, 9.99], [6.56, 3.26, 7.02], [1.43, 8.37, 6.62], [10.51, 0.37, 7.46], [4.09, 7.83, 7.62], [5.21, 1.69, 8.87], [6.88, 7.57, 6.14], [2.88, 4.91, 7.52], [2.24, 8.72, 1.56], [9.58, 3.09, 7.01], [6.08, 9.67, 8.42], [0.29, 6.27, 8.07], [8.46, 1.31, 5.6], [1.3, 0.0, 3.11], [5.79, 8.42, 3.56], [8.41, 9.3, 7.16], [0.47, 1.59, 5.15], [4.07, 5.79, 5.03], [2.31, 4.46, 2.07], [7.86, 1.04, 8.25], [3.91, 9.17, 10.15], [7.13, 0.26, 3.11], [5.75, 10.25, 5.71], [3.0, 5.7, 10.4], [5.01, 4.49, 9.03], [9.83, 4.81, 10.05], [0.25, 8.06, 3.37], [2.48, 3.51, 4.87], [8.25, 8.2, 3.78], [1.28, 5.81, 5.41], [9.44, 5.63, 3.43]], "O": [[3.4, 10.18, 7.53], [4.28, 6.16, 2.32], [2.4, 3.19, 9.66], [0.41, 2.74, 2.8], [6.2, 6.43, 10.72], [7.24, 8.97, 1.33], [3.05, 0.92, 4.96], [3.11, 1.94, 2.57], [8.03, 3.08, 3.6], [4.23, 10.4, 3.14], [4.89, 4.18, 0.83], [2.47, 0.55, 0.24], [6.54, 0.41, 10.69], [2.26, 2.12, 7.16], [8.44, 6.76, 8.29], [9.31, 9.98, 9.69], [10.45, 9.74, 1.19], [9.48, 2.4, 0.32], [4.67, 3.76, 3.39], [9.52, 0.78, 3.24], [8.15, 4.52, 1.43], [1.19, 9.38, 9.86], [3.5, 8.89, 5.03]], "Si": [[0.83, 9.25, 2.34], [3.05, 8.74, 6.62], [3.04, 3.48, 3.24], [5.91, 4.87, 10.46], [2.04, 2.06, 5.61], [8.49, 7.59, 6.85], [10.46, 9.05, 10.46], [9.84, 6.29, 9.2], [2.91, 0.52, 3.37], [10.05, 1.59, 6.37], [9.07, 10.59, 8.13], [9.66, 7.23, 3.99], [3.52, 5.15, 1.12], [3.28, 4.51, 9.12], [2.54, 9.68, 0.19], [6.05, 3.18, 8.65], [6.88, 7.34, 4.38], [4.43, 9.2, 8.57], [7.23, 9.35, 2.9], [4.91, 9.57, 4.44], [8.68, 3.77, 10.76], [0.58, 6.87, 6.52], [8.09, 1.38, 3.94], [6.67, 9.33, 6.76], [4.98, 5.34, 3.69], [2.73, 5.03, 5.84], [0.23, 1.33, 3.47], [6.43, 0.53, 9.1], [8.04, 4.69, 3.06], [7.98, 2.38, 6.98]]}}, "density": {"method": "The volume that VASP's r²SCAN+rVV10 gave after the learned potential's quench.", "known_error": "It was 4% from the measured density (root mean square) in 45 oxide glasses and dense films.", "g_per_cm3": 2.99}, "thermal_conductivity": {"method": "Calculated by the harmonic theory of Allen and Feldman, in r²SCAN+rVV10 without spin, by our plane-wave PAW DFT code. That relaxed the cell's atoms again at its volume, to 0.003 eV/Å, and found its force constants by perturbation theory, at 500 eV and Γ. They were interpolated to 4×4×4 wavevectors, with the long-ranged forces of the Born charges. A mode's diffusivity sums its couplings to the others by the heat flux, and we gave that sum's delta function a Gaussian's standard deviation of 1.5 meV, which is four spacings of the lower half of the modes. The modes have Bose–Einstein statistics, and the structure is frozen at every temperature. Anharmonicity, the long free paths of sound waves, any electrons' heat and a film's interfaces are left out.", "known_error": "It usually reads low, and it failed its check on films. For about 55 bulk oxide glasses at room temperature, it gave a median 0.8 of the measured value, and 0.65 to 1.1 for eight in ten. About a quarter of those were measured as diffusivities, which we multiplied by our own heat capacities. For 19 oxide and nitride films the median was 0.8 too, but that range was 0.5 to 1.6, and it predicted the changes between one laboratory's films no better than assuming none. In–Zn and In–Ga–Zn oxides read 0.45 to 0.75, and no oxide of Hf or Zr could be checked. Other temperatures are nearly unchecked, and the cold values can be much lower still, as Si₃N₄'s was at 100 K.", "at_300_k_w_per_m_k": 0.991, "along_x_y_and_z_at_300_k_w_per_m_k": [0.985, 0.897, 1.09], "by_temperature_w_per_m_k": {"100 K": 0.434, "150 K": 0.647, "200 K": 0.799, "250 K": 0.909, "300 K": 0.991, "400 K": 1.1, "500 K": 1.17, "600 K": 1.21}}, "dielectric_response": {"method": "Perturbation theory in r²SCAN+rVV10 by our DFT code, on a shifted 2×2×2 mesh, with the ions' part from the harmonic modes at Γ. One soft mode can dominate that part in a cell.", "known_error": "These weren't themselves checked against measurements. In 356 oxide cells both constants were a median 2% above those of a method in VASP, whose static constant erred by about 25% against measured oxides. That one was 1.6 to 1.8 times too high for five of nine films with much La or Zr, and only 0.4 to 0.6 of the four highest measured constants, those of Nb₂O₅, SrTa₂O₆, LaLuO₃ and a bismuth borate.", "electronic_dielectric_constant": 3.53, "static_dielectric_constant": 10.2, "mean_born_charges_e": {"Ca": 2.4, "N": -2.36, "O": -2.01, "Si": 3.1}}, "run_times": ["r²SCAN+rVV10 relaxation, perturbation theory with a field and Allen–Feldman sums in our DFT code (101 atoms): 377 s on 16 vCPUs (AMD EPYC)."]}